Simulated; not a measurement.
{"formula": "U2H2BrCl3", "space_group": "P3m1", "property": "magnetic ordering temperature, exchange couplings and magnons", "method": {"name": "r²SCAN+rVV10 fit to collinear orders' energies, with a classical Monte Carlo", "program": "The DFT code and UppASD 6.0.2", "known_error": "Our tests had too few crystals with such spins to give its error."}, "notes": ["The couplings are from the energies of collinear orders, with the relaxed crystal held. 21 runs were made, in cells of up to 32 atoms. The k-meshes have 12 to 72 points. The order's distortion, which is averaged out of the structure, is left out of these runs too. It lowers the calculated order, so the model can understate that order's stability and its ordering temperature.", "The Curie–Weiss temperature is much rougher than an ordering temperature, and can have the wrong sign where couplings compete.", "With the same couplings, quantum spins S would have mean-field and Curie–Weiss temperatures (S + 1)/S times as large as these classical ones.", "An element's sites are numbered as they come in the structure.", "The remaining notes are on the crystal's structure and ground state.", "A partly filled 5f shell has several states in r²SCAN, and a calculation can end in one that is up to 0.1 eV per atom above the lowest, with another gap and another ranking of the magnetic orders.", "The ground state's moments on uranium are the spins alone, without the orbital moments that spin–orbit coupling brings. The real moments on uranium, and their order, may be quite different, or they may vanish.", "r²SCAN puts the filled 5f levels of uranium too high and the empty ones too low, so the real gap may be much wider than r²SCAN's, as it was by 1.5 to 2 eV in our tests of three dioxides.", "With spin–orbit coupling a gap in r²SCAN+rVV10 is usually too narrow, so it needn't be nearer the real one than the gap without.", "r²SCAN+rVV10 can choose the wrong magnetic order, or give one to a crystal that really has none."], "caution": "Some of these results are doubtful; see the notes after them.", "structure": {"cell": {"a": 3.927, "c": 13.188}, "sites": [["U", "1a", 0, 0, 0], ["U", "1a", 0, 0, 0.4879], ["H", "1b", "1/3", "2/3", 0.4878], ["H", "1c", "2/3", "1/3", 0.9982], ["Br", "1b", "1/3", "2/3", 0.8497], ["Cl", "1b", "1/3", "2/3", 0.1349], ["Cl", "1c", "2/3", "1/3", 0.3524], ["Cl", "1c", "2/3", "1/3", 0.623]], "relaxed_in": "r²SCAN+rVV10", "starting_structure": "a calculated one from the Open Quantum Materials Database"}, "values": {"neel_temperature_K": null}, "ground_state": {"method": "r²SCAN+rVV10", "program": "dft", "energy_above_hull_meV_per_atom": 15, "magnetic_order": "antiferromagnetic"}, "notes_on_the_results": {"notes": ["Those differ slightly, which adds to the error of any difference between the runs, and can by itself fail a check.", "The fit is too poor for any of the figures below to be given as a value. Such a misfit comes from couplings of more than two spins, from orbitals that are filled differently in different orders, or from longer couplings than could be fitted.", "They are fitted to E = −Σ J e·e over pairs of unit vectors, so a positive J favours parallel spins. There are 7 couplings, out to 7.5 Å, which take in those of longer bonds. Of the couplings, 6 are too small to tell from none, and taken as none. The fit misses the energies by 62 meV per spin, where those energies span 290 meV per spin. The spins are U1 3.0 and U2 3.0 μB, by the orders' net moments. Spin–orbit coupling is left out, and the functional describes the f moments of U badly, so what follows may be far from the truth.", "The chief couplings in meV, each with the first atom's number of such neighbours and how their spins lie: U1–U2 −22.7 (1 at 6.75 Å, opposed).", "All of one atom's couplings add up to: U1 +22.7, U2 +22.7 meV. In such a sum each counts as positive where it favours this order. In the model, parallel spins lie 23 meV per spin above this order, with the structure held.", "In the model this order is stable against every small turn, so no spiral, canting or other order lies lower.", "In a classical Monte Carlo (UppASD) it is disordered even at a twenty-fifth of the 88 K of mean field, so no ordering temperature or magnons are given. Its couplings of over a twentieth of the strongest join the spins only into small groups. The Curie–Weiss temperature is −88 K for these classical spins.", "The remaining notes are on the crystal's structure and ground state.", "In its magnetic order, a distortion shifts atoms by up to 0.01 Å, which is averaged out in the structure that is given."]}, "run_times": {"this_property": ["r²SCAN+rVV10 single point, 11 runs (spin-polarised): from 3.5 min (16 atoms, 36 k-points) to 29 min (32 atoms, 18 k-points) on 16 vCPUs (Intel Xeon), summing to 2.3 h.", "r²SCAN+rVV10 single point, 9 runs (spin-polarised): from 97 s (8 atoms, 72 k-points) to 23 min (16 atoms, 24 k-points) on 4 vCPUs (Intel Xeon), summing to 82 min.", "r²SCAN+rVV10 single point (32 atoms, 18 k-points, spin-polarised): 94 s on 16 vCPUs (Intel Xeon).", "UppASD, classical Heisenberg Monte Carlo temperature scan with the model's ground state and spin waves (8 spins and 4 couplings per cell, supercells of some thousands of spins): 6 s on 16 vCPUs (AMD EPYC).", "Together these used 43 vCPU-hours."]}}